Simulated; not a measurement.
{"formula": "CoIrGa2", "space_group": "Fm-3m", "property": "altermagnetism and spin splitting", "method": {"name": "r²SCAN", "program": "dft", "known_error": "Its classing of a given order agreed with a second analysis for all 137 antiferromagnets in our tests, so it is as sure as the calculated order and structure."}, "notes": ["The values leave out spin–orbit coupling.", "The remaining notes are on the crystal's structure and ground state.", "r²SCAN puts the magnetic metals Cr, Fe and Co too low in energy beside many of their compounds, so one that has been made can seem unstable, most of all where that element is among its competing phases.", "r²SCAN can give a metal moments that are too large, or that the real one lacks, and can choose the wrong order."], "structure": {"cell": {"a": 5.93}, "sites": [["Co", "4a", 0, 0, 0], ["Ir", "4b", 0.5, 0.5, 0.5], ["Ga", "8c", 0.25, 0.25, 0.25]], "relaxed_in": "r²SCAN", "starting_structure": "a calculated one from the Materials Project"}, "values": {"is_altermagnet": false, "largest_spin_moment_within_a_sphere_μB": 1.23}, "ground_state": {"method": "r²SCAN", "program": "dft", "energy_above_hull_meV_per_atom": 33, "magnetic_order": "antiferromagnetic"}, "notes_on_the_results": {"notes": ["In the calculated order, spins are opposed in 2/3 of the Co–Co pairs at 4.19 Å and in none at 5.93 Å. The real crystal's pattern can be another.", "It isn't an altermagnet, since a translation takes one spin's atoms to the other's, which makes the two spins' bands the same at every k-point. None of the orders that were searched is one."]}}